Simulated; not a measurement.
{"formula": "Cu6Zn3Sn3Se4S8", "space_group": "Cm", "property": "surface energy and band edges", "of": {"face": "(0 1 0)", "terminations": ["Zn3Sn3Se4S2, with Cu6S6 at 1.94 Å beneath it as cut", "Cu6S6, with Zn3Sn3Se4S2 at 1.94 Å beneath it as cut"]}, "method": {"name": "r²SCAN on a slab, with HSE06 for the band edges that are marked so", "program": "dft", "known_error": "In our tests on ten faces, ionisation energies were on average 0.4 eV off in HSE06 and 0.8 in r²SCAN, and up to 1.1 and 1.7 too low (MgO), and seven faces' affinities 0.3 and 0.4 eV off on average, and up to 0.9 and 1.2; the surface energy is untested."}, "notes": ["The band edges given are the crystal's own.", "The surface stress is rough: in our test on one face of a metal, it went from 0.8 to 1.9 N/m with the mesh and the thickness.", "The cut breaks 3.1 Cu–Se (2.42 to 2.44 Å), 2.3 Sn–S (2.46 Å), 2.3 Zn–S (2.35 to 2.36 Å) and 1.5 Cu–S (2.29 Å) bonds per nm², for the two new faces together.", "The slab's two sides differ, so its energy and stress are their means, and any pair of numbers is in the order of the terminations.", "The slab is bare and stoichiometric. A learned potential (PET-OMat) chose its cut and starting positions, from which r²SCAN relaxed it, with its middle held. A reconstruction may have been missed.", "The values leave out spin–orbit coupling.", "The remaining notes are on the crystal's structure and ground state.", "r²SCAN puts Cu's and Ag's filled d levels too high, so such a compound's gap is typically 0.6 to 1.1 eV too narrow, and can close."], "caution": "Some of these results are doubtful; see the notes after them.", "values": {"mean_surface_energy_J_per_m2": 0.5, "ionisation_energy_eV": [5.35, 5.59], "electron_affinity_eV": [5.16, 5.4], "ionisation_energy_hse06_eV": [5.68, 6.08], "electron_affinity_hse06_eV": [4.75, 5.15], "work_function_eV": [5.4, 5.64], "mean_tensile_surface_stress_averaged_over_directions_N_per_m": 0.4, "outer_atoms_move_out_from_slab_middle_A": [{"Zn": -0.46, "Sn": 0.29, "Se": 0.14, "S": 0.01}, {"Cu": {"least": -0.53, "greatest": -0.41}, "S": {"least": -0.03, "greatest": 0.1}}]}, "structure": {"cell": {"a": 7.799, "b": 7.742, "c": 17.033, "beta": 103.3}, "sites": [["Cu", "4b", 0, 0.2345, 0], ["Cu", "4b", 0.1628, 0.2498, 0.3289], ["Cu", "4b", 0.3354, 0.2361, 0.6698], ["Zn", "2a", 0.1785, 0, 0.8422], ["Zn", "2a", 0.507, 0, 0.5133], ["Zn", "2a", 0.8412, 0, 0.1723], ["Sn", "2a", 0.0023, 0, 0.5086], ["Sn", "2a", 0.3323, 0, 0.1702], ["Sn", "2a", 0.6662, 0, 0.8401], ["Se", "2a", 0.2189, 0, 0.4168], ["Se", "2a", 0.5495, 0, 0.0791], ["Se", "2a", 0.695, 0, 0.4161], ["Se", "2a", 0.8852, 0, 0.7499], ["S", "2a", 0.0335, 0, 0.084], ["S", "2a", 0.3686, 0, 0.7529], ["S", "4b", 0.0493, 0.2551, 0.5973], ["S", "4b", 0.2141, 0.2437, 0.9275], ["S", "4b", 0.3772, 0.2565, 0.2578]], "relaxed_in": "r²SCAN", "starting_structure": "a calculated one from the Materials Project", "slab": {"atoms": 120, "thickness_A": 19.4, "surface_cell": {"a": 7.8, "b": 17.03, "gamma": 103.2}}}, "ground_state": {"method": "r²SCAN", "program": "dft", "energy_above_hull_meV_per_atom": 18, "magnetic_order": "none"}, "notes_on_the_results": {"notes": ["The slab has no gap, because its faces have states of their own or charge passes between them. Moments or a larger reconstruction could open a gap and lower the energy.", "HSE06 was run on a mesh that is coarse for a slab with no gap, so its band edges are less sure.", "Another cut of this face gives 0.47 J/m², as the mean of its two sides.", "The remaining notes are on the crystal's structure and ground state.", "The ground state's band edges weren't searched for again with spin–orbit coupling, so its gap with that may be too wide."]}, "run_times": {"this_property": ["The learned potential PET-OMat, first guess at the structure, which DFT may not use (24 atoms): 11 s on 4 vCPUs (AMD EPYC).", "The learned potential PET-OMat, screening and relaxations of candidate slabs, 7 runs: from 64 s (at most 128 atoms, 1 face) to 5.0 min (at most 128 atoms, 15 faces) on 16 vCPUs (AMD EPYC), summing to 15 min.", "r²SCAN single point, 42 runs: from 31 s (24 atoms, 72 k-points) to 12 min (120 atoms, 28 k-points, cell with vacuum) on 16 vCPUs (AMD EPYC), summing to 3.0 h.", "r²SCAN relaxation in a fixed cell, 12 runs (cell with vacuum): from 95 s (72 atoms, 6 k-points, 5 steps) to 18 min (120 atoms, 15 k-points, 6 steps) on 16 vCPUs, summing to 72 min.", "HSE06 single point with band energies (24 atoms, 48 k-points, bands at 1 k-point): 65 s on 32 vCPUs (AMD EPYC).", "HSE06 single point (24 atoms, 48 k-points): 5.1 min on 32 vCPUs (AMD EPYC).", "HSE06 single point with band energies (24 atoms, 48 k-points, bands at 5 k-points): 2.1 min on 32 vCPUs (AMD EPYC).", "r²SCAN single point with band energies (24 atoms, 48 k-points, bands at 1 k-point): 22 s on 16 vCPUs (AMD EPYC).", "HSE06 single point, 4 runs (72 atoms, cell with vacuum): from 15 min (6 k-points) to 18 min (9 k-points) on 16 vCPUs (AMD EPYC), summing to 65 min.", "Together these used 93 vCPU-hours.", "These runs were for 9 cuts of its faces together."]}}